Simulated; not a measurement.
{"formula": "Nb2O3", "space_group": "C2/c", "property": "Seebeck coefficient against doping and temperature", "of": {"carriers": "holes"}, "method": {"name": "Boltzmann equation at a constant relaxation time, on HSE06's bands with spin–orbit coupling, as our own script fitted them to its levels and r²SCAN's", "program": "The DFT code and BoltzTraP2 26.3.1", "known_error": "In our tests on five undoped semimetals at 300 K, it had the wrong sign in two, and missed the measured coefficients by 8 to 79 μV/K, while it gave another, Fe₂VAl, a false gap of about 1 eV. In later tests with the DFT code on ScAs and WSi₂, whose bands overlap by over 1 eV, it had the right signs, and missed their small coefficients by up to 7 μV/K. Our only test on a doped crystal whose bands overlap by over 0.1 eV in r²SCAN was Cu₃SbSe₄, which is really a semiconductor, and there it missed measured coefficients by up to 370 μV/K."}, "notes": ["BoltzTraP2 interpolated the bands from 617 k-points that symmetry leaves distinct, and misses further points near the edges by about 4 meV.", "Each mass is that of one parabolic band with as many holes and the same conductivity or Seebeck coefficient. Those are of the holes alone, and count the undoped crystal's own among them.", "The values without an axis are for grains of all orientations side by side. In so low a symmetry the axes are the conductivity's principal ones, which are found anew at each doping and temperature.", "While one sign of carrier conducts, the coefficient depends on how the relaxation time changes with energy, and not on its length. The second set of values has scattering in proportion to the density of states, which in doped crystals missed measurements by more, nearly always falling short, and sometimes had the wrong sign. Among undoped semimetals it had the measured sign in CoSi, NbP, NbAs, TaAs and ScAs, but on r²SCAN's bands not in Fe₂VAl.", "Doping only moves the Fermi level in the static crystal's bands, which is crude at 10²¹ per cm³. Phonon drag and polarons are left out, and whether the crystal can be so doped or so heated isn't calculated."], "caution": "Some of these results are doubtful; see the notes after them.", "structure": {"cell": {"a": 9.343, "b": 5.236, "c": 5.179, "beta": 116.91}, "sites": [["Nb", "8f", 0.0833, 0.2096, 0.032], ["O", "4e", 0, 0.4497, 0.25], ["O", "8f", 0.1802, 0.1351, 0.74]], "relaxed_in": "r²SCAN", "starting_structure": "a calculated one from the Alexandria database"}, "values": {"net_doping_per_cm3": [1e+18, 1e+19, 1e+20, 1e+21], "seebeck_coefficient_microvolt_per_K": {"300 K": [1, 1, 1, -1], "600 K": [-2, -2, -2, 0], "900 K": [-5, -5, -5, 2]}, "seebeck_coefficient_with_scattering_by_density_of_states_microvolt_per_K": {"300 K": [-9, -9, -7, -2], "600 K": [-34, -33, -32, -18], "900 K": [-47, -47, -47, -39]}, "seebeck_coefficient_by_axis_microvolt_per_K": {"best conducting": {"300 K": [-12, -12, -13, -19], "600 K": [-25, -25, -26, -29], "900 K": [-34, -34, -34, -32]}, "second": {"300 K": [56, 56, 53, 35], "600 K": [94, 94, 91, 64], "900 K": [114, 114, 111, 84]}, "third": {"300 K": [3, 3, 3, 6], "600 K": [0, 0, 1, 9], "900 K": [-4, -4, -3, 5]}}, "conductivity_over_relaxation_time_1e18_per_ohm_m_s": {"300 K": [74, 74, 74, 74], "600 K": [74, 74, 74, 74], "900 K": [76, 76, 76, 75]}, "conductivity_over_relaxation_time_by_axis_1e18_per_ohm_m_s": {"best conducting": {"300 K": [150, 150, 150, 130], "600 K": [150, 150, 150, 130], "900 K": [150, 150, 150, 140]}, "second": {"300 K": [35, 35, 37, 56], "600 K": [36, 36, 38, 55], "900 K": [36, 37, 38, 54]}, "third": {"300 K": [33, 33, 33, 35], "600 K": [34, 34, 34, 36], "900 K": [36, 36, 36, 36]}}, "undoped_seebeck_coefficient_microvolt_per_K": {"300 K": 1, "600 K": -2, "900 K": -6}, "undoped_seebeck_coefficient_with_scattering_by_density_of_states_microvolt_per_K": {"300 K": -9, "600 K": -34, "900 K": -47}, "undoped_seebeck_coefficient_by_axis_microvolt_per_K": {"best conducting": {"300 K": -12, "600 K": -25, "900 K": -34}, "second": {"300 K": 56, "600 K": 94, "900 K": 114}, "third": {"300 K": 3, "600 K": 0, "900 K": -4}}, "undoped_conductivity_over_relaxation_time_1e18_per_ohm_m_s": {"300 K": 74, "600 K": 74, "900 K": 76}, "undoped_conductivity_over_relaxation_time_by_axis_1e18_per_ohm_m_s": {"best conducting": {"300 K": 150, "600 K": 150, "900 K": 150}, "second": {"300 K": 35, "600 K": 36, "900 K": 36}, "third": {"300 K": 33, "600 K": 34, "900 K": 36}}, "undoped_carriers_of_each_sign_per_cm3": {"300 K": 7.7e+20, "600 K": 8.3e+20, "900 K": 9.4e+20}, "fermi_level_below_the_valence_band_top_eV": {"300 K": [0.14, 0.14, 0.14, 0.21], "600 K": [0.13, 0.13, 0.14, 0.21], "900 K": [0.12, 0.12, 0.13, 0.2]}, "conductivity_mass_in_electron_masses": {"300 K": [0.89, 0.89, 0.89, 0.94], "600 K": [0.93, 0.93, 0.94, 1.0], "900 K": [1.0, 1.0, 1.0, 1.1]}, "seebeck_mass_in_electron_masses": {"300 K": [1.9, 1.9, 1.9, 1.7], "600 K": [1.8, 1.8, 1.8, 1.6], "900 K": [1.7, 1.7, 1.7, 1.6]}, "highest_power_factor_over_relaxation_time_1e10_W_per_m_K2_s": {"300 K": 0.0079, "600 K": 0.0011, "900 K": 0.017}, "doping_at_that_power_factor_per_cm3": {"300 K": 1e+17, "600 K": 1e+21, "900 K": 1e+21}, "seebeck_coefficient_at_that_power_factor_microvolt_per_K": {"300 K": 1, "600 K": 0, "900 K": 2}, "overlap_of_these_bands_eV": 0.36}, "ground_state": {"method": "r²SCAN", "program": "dft", "energy_above_hull_meV_per_atom": 39, "magnetic_order": "none"}, "notes_on_the_results": {"notes": ["The bands are r²SCAN's, corrected by a fit to HSE06's own levels at 80 k-points. Near the edges the fit misses a point that is left out of it by about 20 meV, on average.", "The bands have an overlap of 0.36 eV, against an overlap of 0.32 eV in r²SCAN with spin–orbit coupling. A narrow gap or an overlap can change much with the method, and these results with it. HSE06 was made self-consistent on a thin k-mesh, which can widen a narrow gap by about 0.05 eV.", "Within 0.3 eV of their top, the valence bands have maxima at the zone-boundary point k = (1, 0, 0) (one valley) and at a point near k = (1.1, 0.29, −0.12) (4 valleys, 0.01 eV lower). Here k is in the reciprocal axes of the conventional cell. Valleys with a barrier of under 15 meV between them count as one.", "If the real crystal has a gap, even HSE06 may leave it too narrow or closed, since the structure was relaxed without one, which can move the bonds that set it.", "The undoped crystal's own electrons and holes change the coefficient by 10 μV/K or more up to 10²¹ per cm³ at 300 K, up to 10²¹ at 600 K and up to 10²¹ at 900 K, and the second set's often at heavier doping and lower temperature too. Those values, of which some even have their sign reversed, hang on the overlap, and on giving electrons and holes the same relaxation time.", "The undoped values hang on the overlap, and the coefficient above all on the assumption that electrons and holes have the same relaxation time. At 300 K the two sets disagree even in its sign, so the bands alone don't settle it.", "The highest power factor is sought among the dopings of 10¹⁷ to 10²¹ per cm³ that give the coefficient the carriers' own sign, and leave the Fermi level within 0.5 eV of the overlap. At 300, 600 and 900 K it is still rising at one of those limits. At 300, 600 and 900 K its coefficient is under 100 μV/K in size, so the carriers' own conduction of heat would leave a poor thermoelectric.", "The remaining notes are on the crystal's structure and ground state.", "The crystal lies 39 meV per atom above another structure of this formula, one built by analogy with a form of TiNb₃O₆, in space group R-3."]}, "run_times": {"this_property": ["r²SCAN+SOC single point with band energies, 8 runs (10 atoms, 448 k-points): from 16 s (bands at 12 k-points) to 35 s (bands at 131 k-points) on 16 vCPUs, summing to 3.4 min.", "Gaussian-process model of a hybrid's correction to the bands, 4 runs: 1 to 2 s each on 4 vCPUs (AMD EPYC), summing to 6 s.", "HSE06+SOC single point with band energies, 3 runs (10 atoms, 30 k-points, light settings): from 45 s (bands at 20 k-points) to 58 s (bands at 28 k-points) on 16 vCPUs (AMD EPYC), summing to 2.5 min.", "BoltzTraP2, band interpolation and Boltzmann transport (10 atoms, 4 bands, 617 irreducible k-points): 8 s on 4 vCPUs (AMD EPYC).", "BoltzTraP2, band interpolation and search for valleys (10 atoms, 4 bands, 617 irreducible k-points): 6 s on 4 vCPUs (AMD EPYC).", "Together these used 95 vCPU-minutes."]}}